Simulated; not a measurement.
{"formula": "Ba2SnTaO6", "space_group": "I4/m", "property": "plasma frequency and Fermi velocity", "method": {"name": "r²SCAN", "program": "The DFT code and BoltzTraP2 26.3.1", "known_error": "In our tests on 28 metals, its plasma frequencies missed the measured ones by 13% in the median and were mostly too high, most of all in the magnets Fe and FeSn, at 1.7 and 2.6 times the measured."}, "notes": ["BoltzTraP2 interpolated the bands from 186 irreducible k-points. The sums over the Fermi surface are at 300 K, without spin–orbit coupling. The plasma frequency is Drude's, unscreened. All electrons are taken to have one mean free path λ, which isn't calculated. Correlations that make electrons heavier are left out."], "values": {"plasma_frequency_eV": 2.81, "rms_fermi_velocity_1e5_m_per_s": 4.65, "resistivity_times_mean_free_path_1e-16_ohm_m2": 29.5, "lowest_plasma_frequency_eV": 2.79, "highest_plasma_frequency_eV": 2.85, "resistivity_times_mean_free_path_along_best_axis_1e-16_ohm_m2": 28.1, "resistivity_times_mean_free_path_along_worst_axis_1e-16_ohm_m2": 30.2}, "structure": {"cell": {"a": 5.94, "c": 8.459}, "sites": [["Ba", "4d", 0, 0.5, 0.25], ["Sn", "2a", 0, 0, 0], ["Ta", "2b", 0, 0, 0.5], ["O", "4e", 0, 0, 0.2642], ["O", "8h", 0.2365, 0.2919, 0]], "relaxed_in": "r²SCAN", "starting_structure": "a calculated one from the Alexandria database"}, "ground_state": {"method": "r²SCAN", "program": "dft", "energy_above_hull_meV_per_atom": 136, "magnetic_order": "none"}, "notes_on_the_results": {"notes": ["The plasma frequency is 2.79 eV in the ab plane and 2.85 along c, with a root mean square of 2.81. On their own k-mesh, these sums have 0.21 states per eV and atom at the Fermi level.", "The resistivity times λ is 30.2 × 10⁻¹⁶ Ω m² in the ab plane and 28.1 along c, with a harmonic mean of 29.5."]}, "run_times": {"this_property": ["r²SCAN single point with band energies (10 atoms, 300 k-points, bands at 78 k-points): 14 s on 4 vCPUs (AMD EPYC).", "r²SCAN single point with band energies, 2 runs (10 atoms, 300 k-points): 10 s (bands at 186 k-points) and 15 s (bands at 320 k-points) on 16 vCPUs (AMD EPYC).", "BoltzTraP2, band interpolation and Boltzmann transport, 2 runs (10 atoms, 1 band): 3 s (78 irreducible k-points) and 3 s (186 irreducible k-points) on 4 vCPUs (AMD EPYC).", "Together these used 8.0 vCPU-minutes."]}}